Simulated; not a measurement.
{"material": "amorphous SiO₂/largely crystalline HfO₂ with an oxide layer of 75% Yb and 25% Ta", "family": "dipole layers between amorphous silica and largely crystalline hafnia", "design": {"dopant": "Yb", "codopant": "Ta", "share": 25}, "added_cations_1e14_per_cm2": {"Ta": 1.81, "Yb": 5.44}, "method": "Learned potentials made this structure. NEP89 quenched the two films, and PET-MAD relaxed them, and then, with every mass set to 25 u, melted the middle of the stack at 5000 K, held it at 3200 K for 4.5 ps, cooled it to 1400 K in 9 ps and then to 100 K, and relaxed it. r²SCAN in VASP at 420 eV (PAW, Γ point, dipole correction) then relaxed it for up to 12 steps, towards 0.12 eV/Å. Atoms tagged 0 stayed where the potentials put them, and those tagged 2 moved as one body. A threshold shift is the vacuum step of a blank, which is the same stack with a layer of HfO₂, less this stack's. The learned potential is poor for open 4f shells, so it melted Lu in place of Yb, and only the DFT relaxation tells the two apart. There Yb is trivalent, with its 4f electrons held in the core, so their levels are left out of the gap. Our DFT code has no PAW file of Eu, Gd or Yb with 4f in the core, so VASP calculated these cells. The undoped ones are our DFT code's.", "check_against_measurements": "This method missed its check: for six elements, differences between mean shifts were 0.32 V off, where 0.25 was allowed and predicting no change gives 0.44. That supports a large change's direction, and not its size. The other quantities are unchecked. No measured shift was compared for Yb.", "limits": "There is no silicon channel, gate metal or fixed charge, and the layer was put at the interface by hand. The potentials have no explicit long-range electrostatics. PET-MAD's energies favour large dipoles more than r²SCAN's do, so it probably exaggerates differences between layers. The slab's free faces can set its gap. The melt's height is fixed by an assumed volume for each oxide, which the added thickness mostly repeats.", "note": "This is one small glass. Its step scatters from glass to glass by 0.6 to 1.2 V, depending on the layer, so only the mean of many is a prediction. A state's shares are of its weight inside VASP's PAW spheres, and another division would give other shares.", "zero_of_the_shifts": "The blank only adds HfO₂ to HfO₂, which should shift nothing, yet its vacuum step lies 0.26 ± 0.05 V from that of the stack with no layer, for an unknown cause. So the zero of these shifts is unsure by about that much, and those from the blank were mostly more negative than the measured ones.", "threshold_shift_of_all_cells_V": {"mean": 0.003, "standard_error": 0.075, "cells": 128, "mean_from_the_stack_with_no_layer": 0.268}, "r2SCAN": {"vacuum_step_hafnia_less_silica_eV": -1.146, "slab_gap_eV": 3.788, "highest_filled_state_shares": {"Si": 0.0, "O": 0.91, "Hf": 0.08, "Ta": 0.0, "Yb": 0.01}, "lowest_empty_state_shares": {"Si": 0.0, "O": 0.2, "Hf": 0.8, "Ta": 0.0, "Yb": 0.0}, "threshold_shift_V": -0.996, "largest_force_left_eV_per_angstrom": 0.089, "dopants": {"Ta": {"effective_coordination_number": 5.36, "oxygen_bond_angstrom": 1.973, "share_of_its_oxygens_on_Si": 0.22, "share_of_its_oxygens_on_Hf": 0.33}, "Yb": {"effective_coordination_number": 4.86, "oxygen_bond_angstrom": 2.192, "share_of_its_oxygens_on_Si": 0.67, "share_of_its_oxygens_on_Hf": 0.4}}, "Si_O_Si_bridges": 38, "oxygens_on_one_Si": 20, "O_O_bonds": 0}, "structure_from_the_learned_potentials": {"cell_angstrom": [10.5, 10.5, 29.0], "elements": "Si Si O O O Si O Si Si O O Si O O Si O O O O O O Si O O Si Si Si Si O O O Si O O O O Si O Si O O O O O Si O O O Si O O Si O Si O O Si O O O Si O Si O O O O O Si O Si O Hf O Hf O O O O O O O O O Hf Hf Hf Hf O O O O O O O Hf Hf Hf O O O O O Hf Hf O O O O Hf O Hf O O O Hf O Hf Hf O Hf O O Hf O O O O Hf Hf Hf O Hf O O O O O Hf O Hf O O O O Ta O Yb Yb O O O O Yb Yb O Ta O O O O Yb Yb O O O", "tags": "1101001110111000010010110100001001100010000000110111110001011111001110111111111111212121212221121122212222212222121221221212122121211121211112221111111111111111111111", "positions_angstrom": [[5.8, 2.226, 17.076], [5.739, 7.553, 9.437], [6.332, 1.3, 5.068], [2.58, 5.646, 12.467], [5.314, 8.679, 8.275], [4.929, 1.329, 5.922], [0.394, 1.896, 15.889], [7.536, 3.935, 10.374], [8.913, 1.381, 11.588], [9.841, 3.925, 6.795], [8.737, 7.748, 11.26], [4.351, 8.914, 14.35], [1.076, 3.642, 11.41], [1.359, 10.039, 5.315], [8.41, 9.022, 7.262], [3.289, 8.158, 5.495], [5.456, 6.79, 6.291], [6.025, 4.298, 10.712], [3.045, 9.826, 7.508], [9.927, 9.384, 6.833], [4.476, 6.553, 9.901], [8.284, 3.799, 7.257], [2.499, 1.836, 10.118], [9.061, 1.473, 13.152], [10.483, 0.13, 5.96], [9.312, 6.244, 11.706], [7.74, 1.018, 5.842], [6.879, 6.454, 6.986], [4.402, 2.863, 6.002], [0.426, 1.409, 6.83], [10.431, 1.397, 10.932], [3.821, 6.833, 6.274], [3.861, 0.31, 5.231], [2.763, 2.071, 15.128], [7.931, 2.426, 10.895], [8.003, 7.577, 6.657], [0.567, 2.962, 7.221], [3.082, 6.84, 7.752], [1.034, 2.449, 10.291], [7.867, 2.301, 6.829], [8.279, 9.181, 8.854], [9.19, 0.723, 5.089], [6.716, 6.516, 8.605], [3.444, 5.372, 5.648], [4.472, 10.071, 8.281], [1.948, 3.514, 6.647], [3.189, 10.046, 14.414], [4.34, 0.016, 9.809], [2.856, 9.693, 5.877], [0.239, 9.923, 14.394], [2.654, 10.403, 11.829], [3.445, 5.782, 8.903], [6.167, 8.006, 10.91], [2.371, 7.0, 13.491], [8.104, 3.951, 8.848], [0.556, 2.949, 8.839], [3.469, 4.04, 6.597], [4.657, 4.102, 13.69], [7.447, 10.14, 6.624], [5.544, 9.744, 13.61], [1.618, 2.983, 15.847], [0.276, 6.128, 11.085], [1.538, 5.179, 11.27], [4.534, 1.676, 11.928], [3.98, 4.497, 8.102], [5.157, 0.792, 7.455], [2.299, 5.276, 9.864], [8.387, 10.254, 11.304], [3.552, 0.879, 10.955], [7.414, 4.981, 6.561], [9.092, 9.072, 10.262], [0.133, 9.243, 10.266], [5.135, 6.935, 17.295], [0.102, 4.966, 18.157], [7.48, 1.885, 19.637], [2.039, 3.476, 17.384], [9.327, 8.072, 20.232], [9.328, 2.842, 20.193], [9.373, 6.162, 13.311], [8.854, 8.461, 17.777], [1.714, 9.464, 20.003], [5.315, 3.672, 16.47], [2.339, 9.627, 23.923], [3.99, 8.344, 18.394], [2.336, 2.943, 22.398], [9.379, 9.182, 15.862], [5.836, 8.192, 22.404], [7.55, 9.005, 19.341], [4.087, 6.788, 21.918], [6.309, 0.162, 19.227], [9.338, 9.623, 23.928], [7.586, 9.31, 22.111], [2.336, 1.566, 23.87], [8.164, 5.718, 19.117], [7.325, 2.354, 17.664], [4.089, 0.277, 23.495], [1.678, 0.223, 15.577], [6.696, 5.629, 20.271], [2.337, 6.817, 23.873], [0.587, 9.31, 22.108], [0.59, 6.789, 21.917], [5.308, 5.605, 18.87], [0.587, 4.06, 22.105], [5.837, 2.943, 22.398], [7.588, 0.276, 23.496], [2.335, 4.375, 23.924], [7.585, 6.79, 21.917], [6.613, 2.513, 14.41], [4.086, 1.539, 21.914], [7.587, 5.526, 23.497], [0.589, 1.538, 21.912], [9.337, 2.942, 22.398], [3.445, 5.729, 17.146], [5.838, 4.371, 23.927], [9.674, 6.64, 16.206], [4.087, 5.527, 23.499], [7.588, 1.538, 21.913], [1.529, 5.703, 16.621], [0.588, 5.526, 23.496], [9.338, 6.813, 23.871], [0.21, 0.245, 20.247], [4.087, 4.061, 22.11], [1.19, 7.192, 18.08], [9.337, 8.192, 22.402], [0.8, 1.396, 18.856], [4.09, 9.313, 22.106], [9.337, 1.562, 23.866], [2.332, 3.532, 20.133], [2.338, 8.193, 22.401], [5.005, 10.082, 17.652], [0.588, 0.277, 23.494], [6.186, 3.395, 20.251], [2.12, 8.938, 18.208], [8.794, 0.191, 19.764], [5.836, 9.621, 23.932], [6.39, 8.57, 17.695], [9.338, 4.373, 23.925], [5.553, 0.894, 16.15], [0.635, 3.34, 19.181], [8.402, 0.264, 15.966], [9.719, 6.854, 18.585], [5.838, 1.561, 23.865], [7.588, 4.061, 22.108], [5.834, 6.812, 23.873], [6.251, 7.767, 20.276], [6.152, 4.316, 14.786], [4.726, 1.966, 18.266], [8.749, 2.103, 15.095], [7.121, 8.836, 12.61], [6.568, 6.089, 16.001], [3.028, 10.446, 17.169], [3.953, 7.571, 13.438], [1.343, 7.889, 12.724], [4.648, 1.508, 13.98], [3.912, 3.912, 18.635], [2.001, 6.844, 15.039], [8.352, 6.251, 14.93], [8.231, 4.324, 15.093], [6.624, 5.808, 13.484], [4.673, 8.456, 15.855], [1.119, 4.334, 15.177], [0.831, 9.761, 12.22], [5.038, 5.498, 12.075], [8.432, 5.049, 11.151], [8.098, 8.186, 14.47], [0.65, 9.568, 16.899]]}, "structure_after_r2SCAN": {"cell_angstrom": [10.5, 10.5, 29.0], "elements": "Si Si O O O Si O Si Si O O Si O O Si O O O O O O Si O O Si Si Si Si O O O Si O O O O Si O Si O O O O O Si O O O Si O O Si O Si O O Si O O O Si O Si O O O O O Si O Si O Hf O Hf O O O O O O O O O Hf Hf Hf Hf O O O O O O O Hf Hf Hf O O O O O Hf Hf O O O O Hf O Hf O O O Hf O Hf Hf O Hf O O Hf O O O O Hf Hf Hf O Hf O O O O O Hf O Hf O O O O Ta O Yb Yb O O O O Yb Yb O Ta O O O O Yb Yb O O O", "tags": "1101001110111000010010110100001001100010000000110111110001011111001110111111111111212121212221121122212222212222121221221212122121211121211112221111111111111111111111", "positions_angstrom": [[5.813, 2.307, 16.879], [5.736, 7.548, 9.423], [6.332, 1.3, 5.068], [2.583, 5.719, 12.415], [5.314, 8.679, 8.275], [4.929, 1.329, 5.922], [0.436, 2.037, 15.713], [7.551, 3.977, 10.373], [8.935, 1.422, 11.559], [9.841, 3.925, 6.795], [8.767, 7.791, 11.202], [4.356, 8.991, 14.238], [1.078, 3.675, 11.422], [1.359, 10.039, 5.315], [8.41, 9.022, 7.262], [3.289, 8.158, 5.495], [5.456, 6.79, 6.291], [6.058, 4.402, 10.715], [3.045, 9.826, 7.508], [9.927, 9.384, 6.833], [4.461, 6.567, 9.877], [8.284, 3.799, 7.257], [2.566, 1.96, 10.064], [9.054, 1.504, 13.125], [10.483, 0.13, 5.96], [9.351, 6.294, 11.647], [7.74, 1.018, 5.842], [6.879, 6.454, 6.986], [4.402, 2.863, 6.002], [0.426, 1.409, 6.83], [10.468, 1.435, 10.927], [3.821, 6.833, 6.274], [3.861, 0.31, 5.231], [2.816, 2.157, 14.96], [7.939, 2.461, 10.885], [8.003, 7.577, 6.657], [0.567, 2.962, 7.221], [3.082, 6.84, 7.752], [1.07, 2.494, 10.285], [7.867, 2.301, 6.829], [8.279, 9.181, 8.854], [9.19, 0.723, 5.089], [6.716, 6.516, 8.605], [3.444, 5.372, 5.648], [4.472, 10.071, 8.281], [1.948, 3.514, 6.647], [3.204, 10.121, 14.33], [4.327, 0.018, 9.804], [2.856, 9.693, 5.877], [0.298, 10.014, 14.293], [2.668, 10.631, 11.846], [3.436, 5.777, 8.894], [6.161, 7.944, 10.92], [2.384, 7.102, 13.373], [8.104, 3.951, 8.848], [0.556, 2.949, 8.839], [3.469, 4.04, 6.597], [4.691, 4.299, 13.588], [7.447, 10.14, 6.624], [5.562, 9.815, 13.506], [1.679, 3.105, 15.64], [0.302, 6.172, 11.004], [1.545, 5.208, 11.243], [4.673, 1.769, 11.806], [3.98, 4.497, 8.102], [5.157, 0.792, 7.455], [2.298, 5.243, 9.836], [8.439, 10.291, 11.261], [3.611, 0.997, 10.9], [7.414, 4.981, 6.561], [9.144, 9.108, 10.222], [0.18, 9.31, 10.187], [5.165, 7.069, 17.184], [0.126, 5.054, 17.95], [7.498, 1.986, 19.408], [2.091, 3.597, 17.186], [9.342, 8.205, 19.995], [9.313, 2.983, 19.93], [9.449, 6.249, 13.25], [8.876, 8.558, 17.59], [1.771, 9.559, 19.794], [5.295, 3.772, 16.352], [2.316, 9.755, 23.633], [4.052, 8.465, 18.268], [2.314, 3.071, 22.107], [9.433, 9.29, 15.73], [5.814, 8.32, 22.113], [7.585, 9.122, 19.125], [4.064, 6.916, 21.627], [6.343, 0.274, 19.076], [9.316, 9.751, 23.638], [7.564, 9.438, 21.82], [2.314, 1.695, 23.58], [8.177, 5.844, 18.873], [7.356, 2.446, 17.419], [4.066, 0.406, 23.205], [1.708, 0.336, 15.477], [6.732, 5.728, 20.037], [2.315, 6.945, 23.582], [0.564, 9.438, 21.817], [0.567, 6.917, 21.626], [5.316, 5.698, 18.698], [0.564, 4.188, 21.814], [5.814, 3.072, 22.107], [7.566, 0.404, 23.206], [2.312, 4.503, 23.634], [7.563, 6.918, 21.627], [6.611, 2.628, 14.325], [4.063, 1.667, 21.623], [7.565, 5.655, 23.206], [0.567, 1.666, 21.622], [9.315, 3.071, 22.107], [3.496, 5.867, 16.973], [5.816, 4.5, 23.636], [9.732, 6.743, 16.092], [4.064, 5.655, 23.208], [7.566, 1.667, 21.623], [1.589, 5.798, 16.46], [0.565, 5.654, 23.205], [9.315, 6.942, 23.58], [0.237, 0.321, 19.985], [4.065, 4.189, 21.819], [1.229, 7.262, 17.929], [9.315, 8.321, 22.111], [0.8, 1.5, 18.619], [4.068, 9.441, 21.816], [9.315, 1.691, 23.576], [2.332, 3.601, 19.907], [2.316, 8.321, 22.11], [5.026, 10.208, 17.535], [0.566, 0.406, 23.203], [6.173, 3.486, 19.978], [2.178, 8.991, 18.024], [8.823, 0.317, 19.529], [5.814, 9.749, 23.641], [6.421, 8.738, 17.487], [9.315, 4.501, 23.634], [5.553, 0.963, 15.975], [0.644, 3.429, 18.955], [8.466, 0.362, 15.883], [9.755, 6.946, 18.363], [5.816, 1.689, 23.574], [7.565, 4.189, 21.817], [5.812, 6.94, 23.582], [6.259, 7.873, 20.0], [6.168, 4.446, 14.697], [4.763, 2.019, 18.086], [8.739, 2.216, 15.047], [7.154, 8.874, 12.555], [6.591, 6.18, 15.91], [3.056, 10.529, 17.031], [3.976, 7.652, 13.313], [1.408, 8.007, 12.558], [4.683, 1.55, 13.854], [3.967, 3.994, 18.454], [1.996, 7.009, 14.922], [8.38, 6.352, 14.836], [8.262, 4.426, 14.991], [6.699, 5.986, 13.404], [4.663, 8.496, 15.727], [1.225, 4.471, 14.967], [0.855, 9.891, 12.151], [5.094, 5.706, 12.004], [8.486, 5.073, 11.126], [8.155, 8.297, 14.381], [0.684, 9.668, 16.784]]}, "run_times": ["melt and quench of 2 cells with the learned potential PET-MAD, 64 runs (166 atoms): 2,061 to 5,567 s each on 4 vCPUs (AMD EPYC, Intel Xeon).", "r²SCAN relaxation in VASP, 128 runs (166 atoms): 935 to 7,889 s each on 16 vCPUs (AMD EPYC, Intel Xeon).", "HSE06 single point in VASP, 4 runs (166 atoms): 1,552 to 1,945 s each on 16 vCPUs (AMD EPYC)."]}